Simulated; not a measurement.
{"formula": "Sm2Mn2Fe15", "space_group": "R-3m", "property": "plasma frequency and Fermi velocity", "method": {"name": "r²SCAN", "program": "Our DFT code and BoltzTraP2 26.3.1", "known_error": "In our tests on 28 metals, its plasma frequencies missed the measured ones by 13% in the median and were mostly too high, most of all in the magnets Fe and FeSn, at 1.7 and 2.6 times the measured."}, "notes": ["BoltzTraP2 interpolated the bands from 1782 irreducible k-points. The sums over the Fermi surface are at 300 K, without spin–orbit coupling. The plasma frequency is Drude's, unscreened. All electrons are taken to have one mean free path λ, which isn't calculated. Correlations that make electrons heavier are left out.", "These are the figures of the magnetic order that is given, and can change much with that order.", "The remaining notes are on the crystal's structure and ground state.", "Sm is calculated as trivalent, with its 4f electrons held in the core, so their moment and levels are left out. Its PAW file is pslibrary's, regenerated with an added f projector that was set by agreement with VASP.", "r²SCAN puts the magnetic metals Cr, Fe and Co too low in energy beside many of their compounds, so one that has been made can seem unstable, most of all where that element is among its competing phases.", "r²SCAN can give a metal moments that are too large, or that the real one lacks, and can choose the wrong order."], "values": {"plasma_frequency_eV": 3.05, "rms_fermi_velocity_1e5_m_per_s": 2.44, "resistivity_times_mean_free_path_1e-16_ohm_m2": 19.7, "lowest_plasma_frequency_eV": 2.98, "highest_plasma_frequency_eV": 3.2, "resistivity_times_mean_free_path_along_best_axis_1e-16_ohm_m2": 16.8, "resistivity_times_mean_free_path_along_worst_axis_1e-16_ohm_m2": 21.5, "spin_polarisation_of_current_percent": 73}, "structure": {"cell": {"a": 8.675, "c": 12.416}, "sites": [["Sm", "6c", 0, 0, 0.3437], ["Mn", "6c", 0, 0, 0.1026], ["Fe", "9d", 0.5, 0, 0.5], ["Fe", "18f", 0.295, 0, 0], ["Fe", "18h", 0.1671, 0.8329, 0.1762]], "relaxed_in": "r²SCAN", "starting_structure": "a calculated one from the Materials Project"}, "ground_state": {"method": "r²SCAN", "program": "our DFT code", "energy_above_hull_meV_per_atom": 63, "magnetic_order_without_4f_moments": "ferromagnetic"}, "notes_on_the_results": {"notes": ["The plasma frequency is 2.98 eV in the ab plane and 3.20 along c, with a root mean square of 3.05.", "The resistivity times λ is 21.5 × 10⁻¹⁶ Ω m² in the ab plane and 16.8 along c, with a harmonic mean of 19.7.", "The mean plasma frequency is 2.84 eV for the majority spin and 1.13 eV for the minority spin, which add in squares. In these sums the two spins have 0.13 and 0.72 states per eV and atom, with root-mean-square velocities of 5.82 and 0.98 × 10⁵ m/s. With one relaxation time, the current's spin polarisation is 73%, in favour of the majority spin."]}, "run_times": {"this_property": ["Our DFT code, r²SCAN single point with band energies, 23 runs (19 atoms, 400 k-points, spin-polarised): from 35 s (bands at 44 k-points) to 99 s (bands at 221 k-points) on 16 vCPUs (AMD EPYC), summing to 26 min.", "BoltzTraP2, band interpolation and Boltzmann transport, 5 runs (19 atoms): from 10 s (19 bands, 44 irreducible k-points) to 44 s (21 bands, 1,782 irreducible k-points) on 4 vCPUs (Intel Xeon), summing to 1.9 min.", "Together these used 7.1 vCPU-hours."]}}